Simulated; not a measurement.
{"formula": "Cs2ThPo3", "space_group": "C2/m", "property": "relaxed structure and formation energy", "method": {"name": "r²SCAN+rVV10", "program": "our DFT code", "known_error": "On compounds with a large volume per atom in our tests, it missed measured formation enthalpies by 0.06 eV per atom and volumes by 1.7% on average."}, "notes": ["A learned potential took the relaxation's first steps, and DFT finished it. No distortion of lower symmetry was looked for, except any that an order of spins or orbitals brings, so the crystal may be unstable against one.", "The values with spin–orbit coupling rest on a further run, with no atom moved. All the others leave it out. In our tests on ThN and ThTe, the coupling raised the formation energy by 0.01 eV per atom in our DFT code, but by 0.06 and 0.03 in VASP.", "The hull is built from a list of measured and predicted phases of these elements, in the same method. Most of those were relaxed by a learned potential and then loosely by DFT, which in a few left the potential's cell as it was.", "In our tests the cohesive energies of Th to Cm missed by up to 1 eV per atom.", "Without spin–orbit coupling, which lowers free atoms of Tl, Pb, Bi and Po, the cohesive energy is too high.", "The density takes Po's mass number as 209.", "A label such as Cs1 counts that element's sites, in the structure's order.", "The formation energy is relative to bcc Cs, fcc Th and simple cubic Po.", "Our list of phases has no other structure of this formula, so none was compared.", "Nearly all the compounds of Po from which the hull is built are copies of like elements' compounds, so a missing competing phase is likelier than usual.", "Without spin–orbit coupling, the gap in r²SCAN+rVV10 of a compound of Pb, Bi or Po can be far wider than the real one, as it is in PbTe and Bi₂Te₃.", "With spin–orbit coupling a gap in r²SCAN+rVV10 is usually too narrow, so it needn't be nearer the real one than the gap without."], "values": {"formation_energy_eV_per_atom": -1.211, "energy_above_hull_meV_per_atom": 0, "cohesive_energy_eV_per_atom": 3.75, "band_gap_eV": 2.15, "gap_is_direct": false, "least_direct_gap_eV": 2.2, "density_g_per_cm3": 6.54, "volume_Å3_per_atom": 47.58, "magnetic_order": "none", "formation_energy_with_spin_orbit_eV_per_atom": -1.131, "band_gap_with_spin_orbit_eV": 1.62, "least_direct_gap_with_spin_orbit_eV": 1.75, "dimensions_of_bonding": 3, "is_polar": false, "nearest_neighbours_Å": {"Th–Po": 3.24, "Cs–Po": 3.68}, "neighbours": {"Cs1": "6 Po (2 at 3.68 and 4 at 4.04 Å) [octahedron, angles 74 to 106°]", "Cs2": "6 Po (2 at 3.70 and 4 at 3.77 Å) [octahedron, angles 82 to 98°]", "Cs3": "6 Po (2 at 3.75, 2 at 3.93 and 2 at 4.10 Å) and 1 Cs at 4.37 Å", "Th": "6 Po (2 at 3.24 and 4 at 3.25 Å) [octahedron, angles 79 to 100°]", "Po1": "2 Th at 3.24 Å (101° apart) and 4 Cs (1 at 3.68, 1 at 3.70 and 2 at 3.93 Å)", "Po2": "2 Th at 3.25 Å (98° apart) and 4 Cs at 3.75 to 4.10 Å"}, "lowest_mixture_of_other_formulas": [{"formula": "Cs2Th2Po5", "space_group": "Cmce", "share_of_atoms": 0.75, "formation_energy_eV_per_atom": -1.183, "structure_is_by_analogy": true}, {"formula": "Cs2Po", "space_group": "P6_3/mmc", "share_of_atoms": 0.25, "formation_energy_eV_per_atom": -1.135, "structure_is_by_analogy": true}], "energy_above_that_mixture_meV_per_atom": -40}, "structure": {"cell": {"a": 8.59, "b": 14.805, "c": 9.427, "beta": 107.71}, "sites": [["Cs", "2a", 0, 0, 0], ["Cs", "2d", 0, 0.5, 0.5], ["Cs", "4g", 0, 0.3525, 0], ["Th", "4h", 0, 0.1689, 0.5], ["Po", "4i", 0.1878, 0, 0.6979], ["Po", "8j", 0.2384, 0.1906, 0.292]], "relaxed_in": "r²SCAN+rVV10", "before_relaxation": {"source": "a guess, made by putting other elements into another crystal's structure, with its cell estimated from like compounds, by learned potentials and a fit to DFT's volumes", "space_group": "C2/m", "cell": {"a": 8.608, "b": 14.91, "c": 9.567, "beta": 107.94}, "sites": [["Cs", "2a", 0, 0, 0], ["Cs", "2d", 0, 0.5, 0.5], ["Cs", "4g", 0, 0.3483, 0], ["Th", "4h", 0, 0.168, 0.5], ["Po", "4i", 0.189, 0, 0.6988], ["Po", "8j", 0.2397, 0.1905, 0.2962]]}}, "notes_on_the_results": {"notes": ["The relaxed crystal is itself among the listed phases, one built by analogy with a form of Cs₂ThTe₃.", "Polonium and thorium have no stable isotopes, so this crystal is radioactive.", "No moments survive from a start with parallel spins.", "The band gap is indirect, from Γ to the zone-boundary point k = (0, 1, 0). The least direct gap lies at the zone-boundary point k = (0, 1, 0). Here k is in the reciprocal axes of the conventional cell."]}, "run_times": {"relaxation_and_ground_state": ["The learned potential PET-MAD, first guess at the structure, which DFT may not use (12 atoms): 14 s on 4 vCPUs (AMD EPYC).", "Our DFT code, r²SCAN+rVV10 single point (12 atoms, 3×3×3 k-mesh, spin-polarised): 38 s on 16 vCPUs (Intel Xeon).", "Our DFT code, r²SCAN+rVV10 single point (12 atoms, 16 k-points): 33 s on 4 vCPUs (Intel Xeon).", "Our DFT code, r²SCAN+rVV10 relaxation, 2 runs (12 atoms): 56 s (84 k-points, 2 steps) and 3.8 min (3×3×3 k-mesh, 13 steps) on 16 vCPUs (Intel Xeon).", "Our DFT code, r²SCAN+rVV10 single point with band energies, 3 runs (12 atoms, 3×3×3 k-mesh): from 18 s (bands at 17 k-points) to 51 s (bands at 59 k-points) on 16 vCPUs (Intel Xeon), summing to 1.8 min.", "Our DFT code, r²SCAN+rVV10+SOC single point with band energies, 2 runs (12 atoms, 16 k-points): 2.5 min (bands at 10 k-points) and 25 min (with a search for the band edges over many further k-points) on 16 vCPUs (Intel Xeon).", "Together these used 9.2 vCPU-hours."]}}